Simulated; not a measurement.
{"fragment": "Cl", "formula": "Cl", "face": "Ni(111)", "about": "Part of a network of reactions for the thermal atomic layer deposition of Ni on itself. The slab was cut from the crystal at rev-vdW-DF2's lattice (a = 3.497 Å), and is 6.1 Å thick, with its lowest 50% of atoms held. It's a magnet in rev-vdW-DF2, with up to 0.7 μB on an atom, and the learned potentials that proposed its structures take no spin. In rev-vdW-DF2's tests of this slab with Cl, CO and an adatom, a finer k-mesh than the energies' moved an energy of adsorption by up to 0.01 eV (0.8%), a wider cell (where the site was the same) by 0.007 eV (0.4%), and more held layers by 0.01 eV (0.6%), where the percentages are of those energies' mean size. r²SCAN+rVV10 makes the clean slab a stronger magnet than rev-vdW-DF2 does (0.81 μB an atom against 0.65), and can stand apart on it: counted from CH₄ and H₂, it puts a C atom 0.48 eV higher, against at most 0.13 on the pure metals without spin.", "method": "Plane-wave PAW DFT. rev-vdW-DF2 made the structures and vibrations, from starts that learned potentials proposed, and r²SCAN+rVV10, optB88-vdW and RPBE are single points on those structures. optB88-vdW is close kin to rev-vdW-DF2, so their agreement shows little, and RPBE has no dispersion, so it binds large fragments too weakly. A star marks what is adsorbed. Each fragment is alone in its cell on a clean face, where a film that grows is crowded and rough. Energies are electronic, with no zero-point energy unless they say so. The slab is Ni64, with its lowest 32 atoms held, in a cell of 0.85 nm² by 20 Å, with a dipole correction. Its k-mesh is 2×2 shifted for structures and 3×3 shifted for energies, which are extrapolated from a Gaussian smearing of 0.2 eV. Each energy had a search for lower electronic states. rev-vdW-DF2's also tested for a magnet, and the other methods have spin only where it found one. Free molecules and solids were relaxed in rev-vdW-DF2 too, in cells and meshes of their own, and each method has one cutoff for them and the slab. Atoms count as bonded within 1.22 times the sum of their covalent radii plus 0.1 Å, and hollows of different stacking aren't told apart. Wavenumbers are with the slab held still, so by the reduced mass the stretch of a bond to one of its atoms is too low, by up to about half where that atom is much the lighter.", "search": "The learned potential PET-MAD relaxed 32 starts, which were made by docking it at random sites. Another learned potential relaxed 48 more starts. DFT relaxed 3 of the proposed structures.", "known_errors": ["Against 9 binding energies of H, O and small molecules on Ru, Rh and Ir, derived from measurements, the mean absolute error was 0.33 eV (29% of the mean size) in rev-vdW-DF2, 0.49 (43%) in r²SCAN+rVV10, 0.33 (29%) in optB88-vdW and 0.29 (25%) in RPBE. In rev-vdW-DF2, all of them were too strong. RPBE's error is mostly that of NH₃ and two alkanes, which it binds too weakly or not at all. In rev-vdW-DF2, 7 differences between them of over 0.2 eV (0.61 on average) were 25% off, and 100% had the right sign. So rev-vdW-DF2 missed our pass mark (0.2 eV and 25%, with differences under 50% off and 85% right in sign). Trends between faces are barely tested. No measured case had a halogen, a precursor or a large ligand, or was on Mo or a compound.", "A random 75 early fragments were searched again, about three times as hard and from another seed. In rev-vdW-DF2 that found a state over 0.1 eV lower (3% of a mean formation energy) in 6 of them, by at most 0.8 eV. The larger ones among them had had about 50 to 65 starts on PET-MAD, where later ones have 112."], "adsorption_energy_eV": {"reaction": "Cl(g) → Cl*", "unpaired_electrons_in_the_gas": 1, "rev-vdW-DF2": -3.66, "r²SCAN+rVV10": -3.95, "optB88-vdW": -3.6, "RPBE": -3.05, "range": "0.90 eV, 25% of their mean size (0.35 eV without RPBE)", "signs": "agree"}, "formation_energy_eV": {"reaction": "HCl(g) → Cl* + 0.5 H2(g)", "rev-vdW-DF2": -1.38, "r²SCAN+rVV10": -1.68, "optB88-vdW": -1.4, "RPBE": -0.84, "range": "0.84 eV, 63% of their mean size (0.30 eV without RPBE)", "signs": "agree"}, "desorption": {"about": "Whole, by detailed balance with an ideal gas, assuming that every collision sticks with no barrier, on 15 sites a nm². It may react sooner. The adsorbate's atoms vibrate harmonically on a rigid slab, with imaginary modes and those under 50 cm⁻¹ raised to that, which understates the entropy of what is loosely bound.", "°C": [200, 300, 400], "rev-vdW-DF2_zero_point_change_on_adsorbing_eV": 0.03, "free_energy_of_adsorption_at_10_Pa_eV": {"rev-vdW-DF2": [-2.64, -2.44, -2.23], "r²SCAN+rVV10": [-2.94, -2.73, -2.52], "optB88-vdW": [-2.58, -2.37, -2.17], "RPBE": [-2.03, -1.82, -1.61]}, "log10_rate_constant_per_s": {"rev-vdW-DF2": [-24.0, -17.3, -12.6], "r²SCAN+rVV10": [-27.2, -19.9, -14.8], "optB88-vdW": [-23.4, -16.8, -12.2], "RPBE": [-17.5, -11.9, -8.0], "range": [9.7, 8.0, 6.8], "range_without_RPBE": [3.8, 3.1, 2.6]}}, "in_rev-vdW-DF2": {"bonded": "Cl to 3 Ni", "bonds_to_the_slab_Å": {"Cl1–Ni(s)": [2.27, 2.27, 2.27]}, "bader_charge_e": -0.45, "work_function_eV": {"clean": 5.33, "with_it": 5.28}, "d_band_centre_of_the_bonded_atoms_when_clean_eV": -1.46, "moment_of_the_cell_μB": {"clean": 41.45, "with_it": 41.43}, "largest_move_of_a_slab_atom_Å": 0.08, "wavenumbers_cm-1": "133 133 235", "poses_and_their_eV_above_it_on_the_structures_mesh": [["Cl to 3 Ni", 0.0], ["Cl to 3 Ni", 0.06]], "structure_Å": "Cl1 0.00 0.00 1.78; Ni(s) 1.28 0.74 0.05; Ni(s) -1.28 0.74 0.05; Ni(s) 0.00 -1.48 0.05"}, "run_times": ["a search for a fragment's poses with the learned potential PET-MAD (65 atoms): 36 s on 16 vCPUs (AMD EPYC).", "relaxations with a learned potential, and not DFT (65 atoms): 3 s on one shared H100.", "rev-vdW-DF2 relaxation of a slab, 4 runs (64 to 65 atoms): 78 to 381 s each on 16 vCPUs (AMD EPYC, Intel Xeon).", "rev-vdW-DF2 single point on a slab, with a search for lower electronic states, 3 runs (64 to 65 atoms): 79 to 169 s each on 16 vCPUs (AMD EPYC).", "r²SCAN+rVV10 single point on a slab, with a search for lower electronic states, 2 runs (64 to 65 atoms): 303 to 1,120 s each on 16 vCPUs (AMD EPYC, Intel Xeon).", "optB88-vdW single point on a slab, with a search for lower electronic states, 2 runs (64 to 65 atoms): 140 to 343 s each on 16 vCPUs (AMD EPYC, Intel Xeon).", "RPBE single point on a slab, with a search for lower electronic states, 2 runs (64 to 65 atoms): 141 to 796 s each on 16 vCPUs (Intel Xeon).", "rev-vdW-DF2 force constants of an adsorbate by finite differences in the DFT code (65 atoms): 87 s on 16 vCPUs (AMD EPYC)."]}